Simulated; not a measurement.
{"series": "The residual resistivity of amorphous Ru–W–C with Ru:W about 4:1", "what_changes": "the share of C", "about": "These values are gathered from the members' own records, and the series may have further members that aren't given here. A pair of members is compared in the methods that have both. The methods disagree on it if two put it in opposite orders, each by more than any stated margin, and it's otherwise too close to tell if one is within that margin. Signs are counted likewise. A percentage is null where the mean size is within the margin. Agreement between methods doesn't show that they're right.", "quantities": [{"quantity": "the residual resistivity, in µΩ·cm", "methods_and_checks": ["The Kubo–Greenwood formula on plane-wave DFT in VASP, with our own extrapolation from an added scattering rate η to none, in three glasses of about 140 atoms that a learned potential quenched, with their atoms at rest after relaxations by a learned potential and then PBEsol. The cells' scatter leaves a value unsure by several per cent or more, in all the methods alike, so close members' order is unsure. We haven't tested the size of the glass's cell, or the speed of its quench. This method missed its lab check on glasses. r²SCAN (or PBEsol, for one with moments) was off by a factor of 1.5 on average, where our limit for passing is 1.35, against the measured resistivities of 14 amorphous alloys of transition metals with Si, Al or N. It was too low for 12 of them, and sevenfold too low for the richest in Si. It also put two of Ti with Si in the wrong order, among three pairs that differ only in composition. All were of two elements, only one had N, and none had Cu, Ru, Rh, Ir, B, C, O or two transition metals."], "members": [{"member": "10.0 at.% C", "note": "A glass has some crystalline order, by its bonds' orientations or its Bragg peaks.", "r²SCAN": 111.0, "PBEsol": 108.0, "LDA": 107.0}, {"member": "25.0 at.% C", "note": "Up to 4 of a cell's light atoms ended within 1.6 Å of another, and so are bonded to each other.", "r²SCAN": 136.0, "PBEsol": 132.0, "LDA": 130.0}, {"member": "40.0 at.% C", "note": "Up to 17 of a cell's light atoms ended within 1.6 Å of another, and so are bonded to each other.", "r²SCAN": 168.0, "PBEsol": 162.0, "LDA": 161.0}], "agreement": {"margin": 10.0, "all methods": {"on_each_member's_sign": {"agree": 3, "disagree": 0}, "on_each_pair's_order": {"agree": 3, "disagree": 0}}, "PBEsol against r²SCAN": {"on_each_member's_sign": {"agree": 3, "disagree": 0}, "on_each_pair's_order": {"agree": 3, "disagree": 0}, "mean_difference": -4.33, "mean_absolute_difference_as_percent_of_the_mean_size": 3.1, "mean_absolute_difference_in_changes_between_members_as_percent_of_their_mean_size": 5.3}, "LDA against r²SCAN": {"on_each_member's_sign": {"agree": 3, "disagree": 0}, "on_each_pair's_order": {"agree": 3, "disagree": 0}, "mean_difference": -5.67, "mean_absolute_difference_as_percent_of_the_mean_size": 4.1, "mean_absolute_difference_in_changes_between_members_as_percent_of_their_mean_size": 5.3}}}]}